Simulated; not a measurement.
{"material": "Cmcm CaTi₂O₄(001) on P6₃/mmc Ho(0001)", "family": "joints between two conductors", "design": {"substrate": "Ho", "film": "CaTi2O4", "fit": 1}, "method": "One abrupt interface between two stoichiometric slabs in vacuum, at 0 K, with the film strained to the substrate. Indices are on the axes of each space group's standard setting. Each crystal was relaxed beforehand in r²SCAN+rVV10 in VASP. The learned potential PET-MAD ranked its faces and endings, and with D3 chose the arrangement, and but for magnetic metals and some other magnets set the film's thinning and inner displacements and each slab's far face, which DFT holds as they are. r²SCAN+rVV10 in our DFT code (PAW, 480 eV, dipole correction) relaxed up to 6 Å on each side of the interface, and the same atoms of each slab alone, for up to three pairs of endings. The values are those of the pair with the highest work of separation less the cost of its two cuts, which is the potential's less what the bare slabs gain in DFT.", "check_against_measurements": {"summary": "The works were compared with published values for 30 pairs. The 6 pairs of solid elements, whose values rest on estimated surface energies, were 0.27 J/m² off (root mean square), but the 24 of a metal on a carbide, nitride or boride, mostly measured as liquid drops and then raised by 28% (the median by which the solid metals' calculated surface energies exceed their liquids' measured surface tensions), were 1.3 J/m² too high on average, and their differences hardly beat predicting none (1.15 against 1.26 J/m²). The work functions of 41 faces, nearly all of elements, were 0.31 eV off, and 0.11 eV too low on average. Works between other compounds, and the distance, are unchecked. About a fifth of the library was added after this comparison: most of its magnets, ordered alloys and semimetals, every crystal of over 24 atoms, and those with Pr, Nd or a noble gas.", "properties": {"work of separation": {"bar": "missed, with an error in a change of 1.18 J/m², against a bar of 0.45 and 1.44 for predicting no change", "least_change_taken_as_resolved": "1.45 J/m²"}, "contact potential": {"bar": "missed, with an error in a change of 0.41 eV, against a bar of 0.30 and 0.82 for predicting no change", "least_change_taken_as_resolved": "0.45 eV"}}}, "known_limit": "Where our DFT code holds a lanthanide's 4f shell in the core, it uses pslibrary's PAW files with an added f projector. That projector was set by agreement with VASP, so a repeat in VASP isn't wholly independent.", "warnings": ["The 4f electrons of Ho are held in the core, as for a trivalent atom, by pslibrary's PAW files with an added f projector that was set by agreement with VASP.", "Nothing tests how far the two crystals would react in time, or whether this interface could be grown. Other faces, endings or oxygen contents can give very different values."], "substrate": {"formula": "Ho", "space_group": "P6_3/mmc", "lattice_lengths_A": [3.595, 3.595, 5.544], "face": "(0001)", "cells_in_the_ending": 1, "outer_planes_before_relaxing": "Ho, Ho at 2.8 Å", "bare_work_function_eV": 3.36}, "film": {"formula": "CaTi2O4", "space_group": "Cmcm", "lattice_lengths_A": [3.07, 9.7, 10.027], "face": "(001)", "cells_in_the_ending": 1, "outer_planes_before_relaxing": "O, Ti at 0.4 Å, O at 1.1 Å, Ti at 1.7 Å", "on_the_relaxed_bare_face": "each element's outermost atom lies at a depth of 0.0 Å for O, 0.6 Å for Ti and 3.5 Å for Ca", "note": "The lattice lengths are the unstrained crystal's, and the bare levels the strained film's.", "bare_work_function_eV": 2.85}, "fit": "8 cells of CaTi₂O₄(001) on 11 of Ho(0001), with [100] along [1-100], in 123.1 Å² and 223 atoms; the film is strained by +1.9% and +1.4% in the plane and −1.0% along its normal", "values": {"work_of_separation_J_per_m2": 2.36, "shortest_distance_across_A": 2.1, "contact_potential_eV": -0.51}, "standard_errors": {}, "definitions": {"work_of_separation_J_per_m2": "The energy to part the interface into two relaxed slabs, with the film still strained.", "shortest_distance_across_A": "The shortest distance between an atom of the substrate and one of the film.", "contact_potential_eV": "The film's work function less the substrate's, on the bare faces that join."}, "search": ["the learned potential PET-MAD, with D3's dispersion, relaxed 32 placings of 2 pairs of endings, and has a work of separation of 1.97 J/m² for this one", "Ho ends, before relaxing and in one cell of its face, in Ho, Ho at 2.8 Å", "CaTi₂O₄ ends, before relaxing and in one cell of its face, in O, Ti at 0.4 Å, O at 1.1 Å, Ti at 1.7 Å", "the potential has no spin, and was given Y in place of Ho"], "other_endings": ["in the same DFT with CaTi₂O₄ ending in CaO, O at 1.4 Å, Ti at 1.9 Å, O at 2.5 Å, which ranks 0.98 J/m² behind: contact potential −0.97 eV and work of separation 1.41 J/m², with a bare work function of 2.40 eV for CaTi₂O₄ and O–Ho nearest across (its joined cell's furthest atom, of Ho, moved 1.00 Å)"], "bonding": "shortest distance across 2.10 Å (O–Ho, the film's atom first); contacts within 1.17 times their covalent radii and 0.7 Å of both atoms' shortest: O–Ho 15.4 per nm² at 2.10–2.68 Å, Ti–Ho 5.7 per nm² at 2.77–3.26 Å", "structure": {"cell_A": [[0.0, 6.226, 0.0], [-19.771, -3.113, 0.0], [0.0, 0.0, 40.32]], "symbols": "Ho Ho Ho Ho Ho Ho Ho Ho Ho Ho Ho Ho Ho Ho Ho Ho Ho Ho Ho Ho Ho Ho Ho Ho Ho Ho Ho Ho Ho Ho Ho Ho Ho Ho Ho Ho Ho Ho Ho Ho Ho Ho Ho Ho Ho Ho Ho Ho Ho Ho Ho Ho Ho Ho Ho Ca O O Ti O Ti O Ca O O Ti O Ti O Ca O O Ti O Ti O Ca O O Ti O Ti O Ca O O Ti O Ti O Ca O O Ti O Ti O Ca O O Ti O Ti O Ca O O Ti O Ti O Ca O O Ti O Ti O Ca O O Ti O Ti O Ca O O Ti O Ti O Ca O O Ti O Ti O Ca O O Ti O Ti O Ca O O Ti O Ti O Ca O O Ti O Ti O Ca O O Ti O Ti O Ca O O Ti O Ti O Ca O O Ti O Ti O Ca O O Ti O Ti O Ca O O Ti O Ti O Ca O O Ti O Ti O Ca O O Ti O Ti O Ca O O Ti O Ti O Ca O O Ti O Ti O", "substrate_atoms": 55, "positions_from_the_learned_potential_A": [[-16.18, 1.02, 6.83], [-17.97, 2.07, 9.59], [-16.18, 1.04, 12.46], [-17.88, 2.16, 15.35], [-16.5, 1.04, 18.79], [-12.58, 1.02, 6.83], [-14.38, 2.07, 9.59], [-12.58, 1.04, 12.46], [-14.42, 1.99, 15.24], [-12.78, 0.91, 18.12], [-14.38, -2.09, 6.83], [-16.18, -1.04, 9.59], [-14.38, -2.08, 12.46], [-16.21, -0.94, 15.31], [-14.48, -2.2, 17.92], [-8.99, 1.02, 6.83], [-10.78, 2.07, 9.59], [-8.99, 1.04, 12.46], [-10.8, 2.02, 15.37], [-8.81, 1.0, 18.25], [-10.78, 4.14, 6.83], [-12.58, -1.04, 9.59], [-10.78, 4.15, 12.46], [-12.56, -1.17, 15.34], [-11.26, 4.08, 18.45], [-5.39, 1.02, 6.83], [-7.19, 2.07, 9.59], [-5.39, 1.04, 12.46], [-7.15, 2.08, 15.42], [-5.1, 0.99, 18.0], [-7.19, 4.14, 6.83], [-8.99, -1.04, 9.59], [-7.19, 4.15, 12.46], [-8.98, -1.13, 15.48], [-7.0, 4.02, 18.84], [-1.8, 1.02, 6.83], [-3.59, 2.07, 9.59], [-1.8, 1.04, 12.46], [-3.52, 2.07, 15.31], [-1.76, 1.6, 18.67], [-3.59, 4.14, 6.83], [-5.39, 5.19, 9.59], [-3.59, 4.15, 12.46], [-5.48, 5.17, 15.31], [-3.55, 4.24, 18.03], [-17.97, -2.09, 6.83], [-19.77, -1.04, 9.59], [-17.97, -2.08, 12.46], [-0.02, 2.15, 15.39], [-17.92, -1.87, 18.25], [-19.77, 1.02, 6.83], [-1.8, 5.19, 9.59], [0.0, 4.15, 12.46], [-1.83, 5.32, 15.22], [-0.0, 4.8, 17.88], [-4.72, 0.75, 33.44], [-1.32, 0.75, 33.49], [-3.47, 2.3, 32.26], [-2.05, 0.75, 31.8], [-5.77, 3.86, 31.12], [-4.54, 2.3, 30.49], [-3.15, 0.75, 30.09], [-2.01, 2.3, 28.68], [-5.18, 2.31, 28.68], [-3.14, 0.74, 27.26], [-4.55, 2.3, 26.82], [-5.78, 3.86, 26.19], [-2.07, 0.76, 25.57], [-3.48, 2.32, 25.13], [-4.64, 0.77, 23.72], [-1.45, 0.75, 23.74], [-3.44, 2.31, 22.34], [-2.12, 0.7, 21.83], [-5.82, 3.9, 21.29], [-4.55, 2.39, 20.69], [-3.35, 0.76, 20.04], [-19.55, 2.3, 33.44], [-16.15, 2.31, 33.49], [-18.3, -2.37, 32.26], [-16.88, 2.3, 31.8], [-0.83, 2.3, 31.12], [-19.37, -2.37, 30.49], [-17.97, 2.3, 30.09], [-16.84, -2.37, 28.68], [-0.24, 0.75, 28.68], [-17.96, 2.29, 27.26], [-19.38, -2.37, 26.82], [-0.84, 2.31, 26.19], [-16.9, 2.32, 25.57], [-18.31, -2.35, 25.13], [-19.45, 2.29, 23.71], [-16.29, 2.31, 23.73], [-18.26, -2.38, 22.32], [-16.91, 2.34, 21.79], [-0.85, 2.26, 21.28], [-19.46, -2.49, 20.75], [-18.14, 2.28, 19.91], [-9.67, -0.81, 33.44], [-6.26, -0.81, 33.49], [-8.41, 0.75, 32.26], [-6.99, -0.81, 31.8], [-10.72, 2.3, 31.12], [-9.48, 0.75, 30.49], [-8.09, -0.81, 30.09], [-6.95, 0.74, 28.68], [-10.12, 0.75, 28.68], [-8.08, -0.82, 27.26], [-9.49, 0.74, 26.82], [-10.72, 2.31, 26.19], [-7.02, -0.8, 25.57], [-8.42, 0.77, 25.13], [-9.57, -0.8, 23.73], [-6.4, -0.79, 23.75], [-8.36, 0.8, 22.38], [-7.05, -0.75, 21.84], [-10.69, 2.33, 21.49], [-9.61, 0.79, 20.88], [-8.18, -0.69, 20.11], [-4.72, 3.86, 33.44], [-1.32, 3.86, 33.49], [-3.47, 5.42, 32.26], [-2.05, 3.86, 31.8], [-5.77, 0.75, 31.12], [-4.54, 5.42, 30.49], [-3.15, 3.86, 30.09], [-2.01, 5.41, 28.68], [-5.18, -0.81, 28.68], [-3.14, 3.85, 27.26], [-4.55, 5.41, 26.82], [-5.78, 0.75, 26.19], [-2.07, 3.87, 25.57], [-3.48, 5.44, 25.13], [-4.64, 3.87, 23.74], [-1.44, 3.84, 23.75], [-3.45, 5.4, 22.35], [-2.08, 3.85, 21.87], [-5.75, 0.8, 21.36], [-4.6, 5.45, 20.74], [-3.19, 3.89, 20.19], [-19.55, -0.81, 33.44], [-16.15, -0.81, 33.49], [-18.3, 0.75, 32.26], [-16.88, -0.81, 31.8], [-0.83, 5.42, 31.12], [-19.37, 0.75, 30.49], [-17.97, -0.81, 30.09], [-16.84, 0.74, 28.68], [-0.24, 3.86, 28.68], [-17.96, -0.82, 27.26], [-19.38, 0.74, 26.82], [-0.84, 5.42, 26.19], [-16.9, -0.8, 25.57], [-18.31, 0.77, 25.13], [-19.46, -0.82, 23.71], [-16.26, -0.79, 23.76], [-18.24, 0.75, 22.29], [-16.87, -0.83, 21.88], [-0.79, 5.32, 21.44], [-19.34, 0.63, 20.65], [-17.9, -0.81, 20.2], [-14.61, 3.86, 33.44], [-11.2, 3.86, 33.49], [-13.36, -0.81, 32.26], [-11.93, 3.86, 31.8], [-15.66, 0.75, 31.12], [-14.42, -0.81, 30.49], [-13.03, 3.86, 30.09], [-11.89, -0.81, 28.68], [-15.06, -0.81, 28.68], [-13.02, 3.85, 27.26], [-14.44, -0.82, 26.82], [-15.66, 0.75, 26.19], [-11.96, 3.87, 25.57], [-13.37, -0.79, 25.13], [-14.51, 3.87, 23.72], [-11.34, 3.89, 23.76], [-13.32, -0.79, 22.35], [-11.96, 3.89, 21.81], [-15.62, 0.76, 21.28], [-14.38, -0.76, 20.67], [-13.07, 3.91, 19.99], [-9.67, 2.3, 33.44], [-6.26, 2.31, 33.49], [-8.41, 3.86, 32.26], [-6.99, 2.3, 31.8], [-10.72, -0.81, 31.12], [-9.48, 3.86, 30.49], [-8.09, 2.3, 30.09], [-6.95, 3.85, 28.68], [-10.12, 3.86, 28.68], [-8.08, 2.29, 27.26], [-9.49, 3.85, 26.82], [-10.72, -0.81, 26.19], [-7.02, 2.32, 25.57], [-8.42, 3.88, 25.13], [-9.58, 2.35, 23.73], [-6.4, 2.33, 23.74], [-8.4, 3.9, 22.3], [-7.04, 2.33, 21.83], [-10.7, -0.76, 21.47], [-9.5, 3.89, 20.65], [-8.16, 2.32, 20.1], [-14.61, 0.75, 33.44], [-11.2, 0.75, 33.49], [-13.36, 2.3, 32.26], [-11.93, 0.75, 31.8], [-15.66, -2.37, 31.12], [-14.42, 2.3, 30.49], [-13.03, 0.75, 30.09], [-11.89, 2.3, 28.68], [-15.06, 2.31, 28.68], [-13.02, 0.74, 27.26], [-14.44, 2.3, 26.82], [-15.66, -2.36, 26.19], [-11.96, 0.76, 25.57], [-13.37, 2.32, 25.13], [-14.53, 0.78, 23.72], [-11.31, 0.77, 23.8], [-13.32, 2.36, 22.36], [-11.98, 0.79, 21.95], [-15.57, -2.31, 21.41], [-14.4, 2.37, 20.68], [-13.0, 0.81, 20.27]], "relaxed_positions_A": [[-16.18, 1.02, 6.83], [-17.97, 2.07, 9.59], [-16.18, 1.04, 12.46], [-17.83, 2.17, 15.26], [-16.53, 0.92, 18.68], [-12.58, 1.02, 6.83], [-14.38, 2.07, 9.59], [-12.58, 1.04, 12.46], [-14.4, 2.0, 15.14], [-12.76, 0.94, 18.01], [-14.38, -2.09, 6.83], [-16.18, -1.04, 9.59], [-14.38, -2.08, 12.46], [-16.21, -0.93, 15.19], [-14.48, -2.15, 17.66], [-8.99, 1.02, 6.83], [-10.78, 2.07, 9.59], [-8.99, 1.04, 12.46], [-10.76, 2.04, 15.32], [-8.74, 0.95, 18.07], [-10.78, 4.14, 6.83], [-12.58, -1.04, 9.59], [-10.78, 4.15, 12.46], [-12.5, -1.1, 15.19], [-11.37, 4.17, 18.3], [-5.39, 1.02, 6.83], [-7.19, 2.07, 9.59], [-5.39, 1.04, 12.46], [-7.09, 2.11, 15.3], [-5.1, 1.0, 17.83], [-7.19, 4.14, 6.83], [-8.99, -1.04, 9.59], [-7.19, 4.15, 12.46], [-8.95, -1.13, 15.36], [-6.96, 3.96, 18.75], [-1.8, 1.02, 6.83], [-3.59, 2.07, 9.59], [-1.8, 1.04, 12.46], [-3.46, 2.05, 15.25], [-1.84, 1.91, 18.77], [-3.59, 4.14, 6.83], [-5.39, 5.19, 9.59], [-3.59, 4.15, 12.46], [-5.47, 5.18, 15.14], [-3.71, 4.25, 17.83], [-17.97, -2.09, 6.83], [-19.77, -1.04, 9.59], [-17.97, -2.08, 12.46], [0.05, 2.16, 15.55], [-17.59, -2.11, 18.31], [-19.77, 1.02, 6.83], [-1.8, 5.19, 9.59], [0.0, 4.15, 12.46], [-1.8, 5.29, 15.11], [-0.06, 5.04, 17.8], [-4.75, 0.75, 33.25], [-1.34, 0.76, 33.3], [-3.49, 2.31, 32.07], [-2.07, 0.75, 31.61], [-5.79, 3.87, 30.93], [-4.56, 2.31, 30.3], [-3.17, 0.75, 29.9], [-2.03, 2.31, 28.49], [-5.2, 2.31, 28.49], [-3.16, 0.74, 27.07], [-4.57, 2.3, 26.63], [-5.8, 3.87, 26.0], [-2.09, 0.77, 25.38], [-3.5, 2.33, 24.94], [-4.64, 0.77, 23.52], [-1.45, 0.75, 23.56], [-3.45, 2.33, 22.15], [-2.11, 0.67, 21.64], [-5.83, 3.89, 21.16], [-4.59, 2.37, 20.47], [-3.38, 0.79, 19.87], [-19.57, 2.31, 33.25], [-16.17, 2.31, 33.3], [-18.32, -2.36, 32.07], [-16.9, 2.31, 31.61], [-0.85, 2.31, 30.93], [-19.39, -2.36, 30.3], [-18.0, 2.31, 29.9], [-16.86, -2.36, 28.49], [-0.26, 0.76, 28.49], [-17.98, 2.3, 27.07], [-19.4, -2.37, 26.63], [-0.86, 2.31, 26.0], [-16.92, 2.32, 25.38], [-18.33, -2.34, 24.94], [-19.47, 2.3, 23.53], [-16.3, 2.32, 23.56], [-18.29, -2.37, 22.13], [-16.96, 2.37, 21.61], [-0.85, 2.31, 21.09], [-19.52, -2.47, 20.54], [-18.18, 2.25, 19.72], [-9.69, -0.8, 33.25], [-6.28, -0.8, 33.3], [-8.43, 0.76, 32.07], [-7.01, -0.8, 31.61], [-10.74, 2.31, 30.93], [-9.5, 0.75, 30.3], [-8.11, -0.8, 29.9], [-6.97, 0.75, 28.49], [-10.14, 0.76, 28.49], [-8.1, -0.81, 27.07], [-9.51, 0.75, 26.63], [-10.74, 2.31, 26.0], [-7.04, -0.79, 25.38], [-8.44, 0.77, 24.94], [-9.59, -0.8, 23.54], [-6.41, -0.78, 23.57], [-8.4, 0.78, 22.18], [-7.06, -0.74, 21.65], [-10.69, 2.32, 21.34], [-9.65, 0.77, 20.67], [-8.19, -0.73, 19.92], [-4.75, 3.87, 33.25], [-1.34, 3.87, 33.3], [-3.49, 5.42, 32.07], [-2.07, 3.87, 31.61], [-5.79, 0.75, 30.93], [-4.56, 5.42, 30.3], [-3.17, 3.87, 29.9], [-2.03, 5.42, 28.49], [-5.2, -0.8, 28.49], [-3.16, 3.86, 27.07], [-4.57, 5.42, 26.63], [-5.8, 0.76, 26.0], [-2.09, 3.88, 25.38], [-3.5, 5.44, 24.94], [-4.68, 3.87, 23.55], [-1.44, 3.84, 23.58], [-3.46, 5.37, 22.16], [-2.16, 3.86, 21.68], [-5.74, 0.79, 21.22], [-4.62, 5.46, 20.52], [-3.14, 3.82, 19.93], [-19.57, -0.8, 33.25], [-16.17, -0.8, 33.3], [-18.32, 0.76, 32.07], [-16.9, -0.8, 31.61], [-0.85, 5.42, 30.93], [-19.39, 0.75, 30.3], [-18.0, -0.8, 29.9], [-16.86, 0.75, 28.49], [-0.26, 3.87, 28.49], [-17.98, -0.81, 27.07], [-19.4, 0.75, 26.63], [-0.86, 5.43, 26.0], [-16.92, -0.79, 25.38], [-18.33, 0.77, 24.94], [-19.46, -0.81, 23.51], [-16.28, -0.77, 23.57], [-18.22, 0.8, 22.12], [-16.87, -0.82, 21.69], [-0.8, 5.29, 21.27], [-19.34, 0.66, 20.46], [-17.96, -0.78, 20.02], [-14.63, 3.87, 33.25], [-11.22, 3.87, 33.3], [-13.38, -0.8, 32.07], [-11.95, 3.87, 31.61], [-15.68, 0.75, 30.93], [-14.44, -0.8, 30.3], [-13.05, 3.87, 29.9], [-11.91, -0.81, 28.49], [-15.08, -0.8, 28.49], [-13.04, 3.86, 27.07], [-14.46, -0.81, 26.63], [-15.68, 0.76, 26.0], [-11.98, 3.88, 25.38], [-13.39, -0.78, 24.94], [-14.53, 3.88, 23.54], [-11.34, 3.89, 23.58], [-13.33, -0.8, 22.15], [-11.99, 3.88, 21.63], [-15.65, 0.79, 21.04], [-14.44, -0.83, 20.47], [-13.1, 3.92, 19.79], [-9.69, 2.31, 33.25], [-6.28, 2.31, 33.3], [-8.43, 3.87, 32.07], [-7.01, 2.31, 31.61], [-10.74, -0.8, 30.93], [-9.5, 3.87, 30.3], [-8.11, 2.31, 29.9], [-6.97, 3.86, 28.49], [-10.14, 3.87, 28.49], [-8.1, 2.3, 27.07], [-9.51, 3.86, 26.63], [-10.74, -0.8, 26.0], [-7.04, 2.32, 25.38], [-8.44, 3.89, 24.94], [-9.59, 2.34, 23.55], [-6.41, 2.32, 23.56], [-8.4, 3.88, 22.11], [-7.08, 2.3, 21.64], [-10.7, -0.78, 21.28], [-9.54, 3.87, 20.48], [-8.22, 2.32, 19.89], [-14.63, 0.75, 33.25], [-11.22, 0.76, 33.3], [-13.38, 2.31, 32.07], [-11.95, 0.75, 31.61], [-15.68, -2.36, 30.93], [-14.44, 2.31, 30.3], [-13.05, 0.75, 29.9], [-11.91, 2.31, 28.49], [-15.08, 2.31, 28.49], [-13.04, 0.74, 27.07], [-14.46, 2.3, 26.63], [-15.68, -2.36, 26.0], [-11.98, 0.77, 25.38], [-13.39, 2.33, 24.94], [-14.54, 0.79, 23.51], [-11.33, 0.77, 23.6], [-13.35, 2.37, 22.15], [-12.03, 0.78, 21.75], [-15.58, -2.31, 21.34], [-14.46, 2.47, 20.45], [-13.09, 0.82, 20.08]], "largest_force_eV_per_A": 0.052}, "run_times": ["structure search with the learned potential PET-MAD and D3 (223 atoms): 292 s on 16 vCPUs (Intel Xeon).", "r²SCAN+rVV10 relaxation of a slab in our DFT code, 4 runs (168 to 223 atoms): 1,807 to 9,401 s each on 16 vCPUs (AMD EPYC, Intel Xeon).", "r²SCAN+rVV10 single point of a slab in our DFT code (223 atoms): 1,459 s on 60 vCPUs (AMD EPYC).", "r²SCAN+rVV10 relaxation of a slab in our DFT code, 2 runs (55 to 223 atoms): 237 to 2,660 s each on 16 vCPUs (AMD EPYC, Intel Xeon).", "r²SCAN+rVV10 single point of a slab in our DFT code (55 atoms): 129 s on 16 vCPUs (AMD EPYC).", "r²SCAN+rVV10 single point of a slab in our DFT code, 2 runs (168 atoms): 851 to 1,393 s each on 16 vCPUs (AMD EPYC, Intel Xeon).", "r²SCAN+rVV10 single point of a slab in our DFT code (223 atoms): 323 s on 60 vCPUs (AMD EPYC)."]}